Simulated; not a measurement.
{"formula": "AgZnF5", "space_group": "P-1", "property": "large polarons", "method": {"name": "r²SCAN, by Fröhlich's model and Feynman's solution of it, from the band masses, the Born charges and the vibrations at Γ", "program": "dft", "known_error": "In our tests on six simple semiconductors and halides, the electrons' coupling lay within 20% of the value that follows from measurements in five (listed by Devreese, arXiv:cond-mat/0004497) and was half of it in CuCl (whose measured phonon we took from memory), and holes, edges of d or f bands and compounds of Pb, Bi or Po weren't tested."}, "notes": ["Masses are in electron masses, at the polar phonons' energy from each band edge, and α is the Fröhlich coupling. The model leaves out short-range forces, which can trap a carrier whatever its α.", "Here k is in the reciprocal vectors of the cell that is given."], "caution": "Some of these results are doubtful; see the notes after them.", "values": {"electron_frohlich_coupling": 2.49, "electron_polaron_binding_meV": 84, "electron_polaron_mass_m_e": 3.5, "hole_frohlich_coupling": null, "hole_polaron_binding_meV": null, "hole_polaron_mass_m_e": null, "mean_longitudinal_polar_phonon_meV": 33}, "structure": {"cell": {"a": 4.938, "b": 5.508, "c": 7.751, "alpha": 106.12, "beta": 96.92, "gamma": 106.18}, "sites": [["Ag", "1a", 0, 0, 0], ["Ag", "1g", 0, 0.5, 0.5], ["Zn", "2i", 0.4619, 0.2866, 0.7805], ["F", "2i", 0.1411, 0.9766, 0.7017], ["F", "2i", 0.2227, 0.5086, 0.7252], ["F", "2i", 0.307, 0.9038, 0.1156], ["F", "2i", 0.2788, 0.3635, 0.0364], ["F", "2i", 0.3525, 0.6646, 0.4246]], "relaxed_in": "r²SCAN", "starting_structure": "a calculated one from the Materials Project"}, "ground_state": {"method": "r²SCAN", "program": "dft", "energy_above_hull_meV_per_atom": 67, "magnetic_order": "none"}, "notes_on_the_results": {"notes": ["ε∞ is 5.92 and ε₀ is 9.73, and 1/ε∞ − 1/ε₀, as a mean over directions, is 0.0709. The longitudinal polar modes that screen most lie between 19 and 72 meV. One mean stands for them only roughly.", "Electrons, at a point near k = (0.44, −0.49, 0.27): the conductivity mass is 1.9, and α uses ⟨√m⟩² = 2.3. Summed over the polar modes, α is 2.49, and with a mean phonon of 33 meV the length √(ħ/2mω) is 7.1 Å. The polaron is bound by 84.4 meV, and its mass is 3.5. With the band's anisotropy, the coupling adds to the polaron's mass, to first order, as α = 3.08 would in a round band. By direction and band, the masses run from about 0.82 to 17 or more, so one mass stands for them only roughly. The band is no ellipsoid, and by a rough estimate its warping could change the polaron's mass by a tenth to a fifth.", "Holes, at the zone-boundary point k = (0, 0.5, −0.5): the conductivity mass is 2.9, and α uses ⟨√m⟩² = 3.1. Summed over the polar modes, α is 2.50, and with a mean phonon of 33 meV the length √(ħ/2mω) is 6.1 Å. The polaron is bound by 85.6 meV, and its mass is 5.4. With the band's anisotropy, the coupling adds to the polaron's mass, to first order, as α = 3.04 would in a round band. By direction and band, the masses run from about 1.8 to 9.4 or more, so one mass stands for them only roughly. None of these numbers for the holes counts as a value, since in r²SCAN another valley at the zone-boundary point k = (0.5, 0, 0), or a flat stretch of the band, lies within 0.05 eV of their edge, and the model leaves that out.", "Each band within 0.12 eV of an edge is calculated out to 0.4 Å⁻¹ from it, and interpolated smoothly between the calculated directions. The conductivity mass is from the carriers' mean squared speed in those bands, by Boltzmann's weights. Their kT is set to two fifths of the phonons' energy, so that a parabolic band's current would be carried at that energy.", "For the coupling and the range of masses, a band is taken as a parabola in each direction, which understates α and the polaron's mass where it flattens further out. Where it doesn't reach the phonons' energy, the parabola is fitted where it comes nearest to that, and is rough. In the coupling, a split-off band counts by its Boltzmann factor at 300 K, or is left out if it's over 0.04 eV away and flat in some direction. A polaron's mass is the conductivity mass times the factor that Feynman's whole solution gives for the ellipsoid that best fits its band.", "With so narrow a calculated gap, ε∞ and a light band's mass can be far off, and the polarons' values with them.", "The remaining notes are on the crystal's structure and ground state.", "The crystal's relaxation moved far from the starting structure.", "In r²SCAN, a gap as narrow as this crystal's is often half the real one, or less."]}, "run_times": {"this_property": ["r²SCAN DFPT Γ-point phonons, permittivity and Born charges with their ground state (14 atoms, 216 k-points, further k-points of its own for the field's response): 4.9 min on 16 vCPUs (Intel Xeon).", "r²SCAN single point with band energies, 6 runs (14 atoms, 120 k-points): from 4 s (bands at 22 k-points) to 29 s (bands at 189 k-points) on 16 vCPUs, summing to 91 s.", "r²SCAN single point with band energies (14 atoms, 120 k-points, bands at 393 k-points): 67 s on 4 vCPUs (Intel Xeon).", "Together these used 1.8 vCPU-hours."]}}